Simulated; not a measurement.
{"series": "The cleavage of D0₂₂ VAl3", "what_changes": "the plane", "about": "These values are gathered from the members' own records, and the series may have further members that aren't given here. A pair of members is compared in the methods that have both. The methods disagree on it if two put it in opposite orders, each by more than any stated margin, and it's otherwise too close to tell if one is within that margin. Signs are counted likewise. A percentage is null where the mean size is within the margin. Agreement between methods doesn't show that they're right.", "quantities": [{"quantity": "the lowest relaxed work of separation, in J/m²", "methods_and_checks": ["The work of separation is the energy to part the crystal at a cut, per unit area, and so is the sum of the two new faces' energies. The rigid one moves the two sides apart with no atom relaxed, and the traction is its slope with the opening. r²SCAN relaxed a member in VASP 6.6.1 (a patched build), and any other functional is a single point on its structures, strained to its own lattice but for HSE06 and r²SCAN+rVV10. The main method missed its check against published measurements, most of them taken from abstracts or at second hand: Griffith's toughness was off by 64% (1.3 MPa√m) at the median of 12 measured planes of metallic crystals, and too low in 9, as plastic flow adds to the real one, and the order was right in 60% of the pairs whose measurements differ by over 30%. The plane of lowest toughness was one that is seen to cleave most readily in 36 of 47 crystals."], "members": [{"member": "(0 0 1)", "note": "From either of two starts, a single point for PBEsol's value kept under half the moments of the state that it repeats, so it may be another magnetic state's. From either of two starts, a single point for RPBE's value kept under half the moments of the state that it repeats, so it may be another magnetic state's. r²SCAN gave the host's atoms at the faces moments of up to 1.36 μB, though the crystal isn't a magnet. It tends to overstate metals' magnetism.", "r2SCAN": 4.33, "PBEsol": 4.4, "RPBE": 3.73, "r2SCAN+rVV10": 4.7}, {"member": "(1 0 1)", "note": "From either of two starts, a single point for PBEsol's value kept under half the moments of the state that it repeats, so it may be another magnetic state's. From either of two starts, a single point for RPBE's value kept under half the moments of the state that it repeats, so it may be another magnetic state's. r²SCAN gave the host's atoms at the faces moments of up to 1.89 μB, though the crystal isn't a magnet. It tends to overstate metals' magnetism.", "r2SCAN": 3.78, "PBEsol": 4.02, "RPBE": 3.32, "r2SCAN+rVV10": 4.16}, {"member": "(1 1 0)", "note": "r²SCAN gave the host's atoms at the faces moments of up to 2.08 μB, though the crystal isn't a magnet. It tends to overstate metals' magnetism.", "r2SCAN": 3.95, "PBEsol": 4.18, "RPBE": 3.42, "r2SCAN+rVV10": 4.33}, {"member": "(1 0 0)", "note": "No wider cell was searched. From either of two starts, a single point for PBEsol's value kept under half the moments of the state that it repeats, so it may be another magnetic state's. From either of two starts, a single point for RPBE's value kept under half the moments of the state that it repeats, so it may be another magnetic state's. r²SCAN gave the host's atoms at the faces moments of up to 1.7 μB, though the crystal isn't a magnet. It tends to overstate metals' magnetism.", "r2SCAN": 4.04, "PBEsol": 4.19, "RPBE": 3.52, "r2SCAN+rVV10": 4.41}], "agreement": {"margin": 0.03, "all methods": {"on_each_member's_sign": {"agree": 4, "disagree": 0}, "on_each_pair's_order": {"agree": 5, "disagree": 0, "too_close_to_tell": 1}}, "PBEsol against r2SCAN": {"on_each_member's_sign": {"agree": 4, "disagree": 0}, "on_each_pair's_order": {"agree": 5, "disagree": 0, "too_close_to_tell": 1}, "mean_difference": 0.172, "mean_absolute_difference_as_percent_of_the_mean_size": 4.3, "mean_absolute_difference_in_changes_between_members_as_percent_of_their_mean_size": 33.9}, "RPBE against r2SCAN": {"on_each_member's_sign": {"agree": 4, "disagree": 0}, "on_each_pair's_order": {"agree": 6, "disagree": 0}, "mean_difference": -0.528, "mean_absolute_difference_as_percent_of_the_mean_size": 13.1, "mean_absolute_difference_in_changes_between_members_as_percent_of_their_mean_size": 24.7}, "r2SCAN+rVV10 against r2SCAN": {"on_each_member's_sign": {"agree": 4, "disagree": 0}, "on_each_pair's_order": {"agree": 6, "disagree": 0}, "mean_difference": 0.375, "mean_absolute_difference_as_percent_of_the_mean_size": 9.3, "mean_absolute_difference_in_changes_between_members_as_percent_of_their_mean_size": 2.3}}}, {"quantity": "the rigid work of separation, in J/m²", "methods_and_checks": ["The work of separation is the energy to part the crystal at a cut, per unit area, and so is the sum of the two new faces' energies. The rigid one moves the two sides apart with no atom relaxed, and the traction is its slope with the opening. r²SCAN relaxed a member in VASP 6.6.1 (a patched build), and any other functional is a single point on its structures, strained to its own lattice but for HSE06 and r²SCAN+rVV10. The main method missed its check against published measurements, most of them taken from abstracts or at second hand: Griffith's toughness was off by 64% (1.3 MPa√m) at the median of 12 measured planes of metallic crystals, and too low in 9, as plastic flow adds to the real one, and the order was right in 60% of the pairs whose measurements differ by over 30%. The plane of lowest toughness was one that is seen to cleave most readily in 36 of 47 crystals."], "members": [{"member": "(0 0 1)", "note": "From either of two starts, a single point for PBEsol's value kept under half the moments of the state that it repeats, so it may be another magnetic state's. From either of two starts, a single point for RPBE's value kept under half the moments of the state that it repeats, so it may be another magnetic state's. r²SCAN gave the host's atoms at the faces moments of up to 1.36 μB, though the crystal isn't a magnet. It tends to overstate metals' magnetism.", "r2SCAN": 4.4, "PBEsol": 4.58, "RPBE": 3.84, "r2SCAN+rVV10": 4.77}, {"member": "(1 0 1)", "note": "From either of two starts, a single point for PBEsol's value kept under half the moments of the state that it repeats, so it may be another magnetic state's. From either of two starts, a single point for RPBE's value kept under half the moments of the state that it repeats, so it may be another magnetic state's. r²SCAN gave the host's atoms at the faces moments of up to 1.89 μB, though the crystal isn't a magnet. It tends to overstate metals' magnetism.", "r2SCAN": 4.29, "PBEsol": 4.54, "RPBE": 3.79, "r2SCAN+rVV10": 4.65}, {"member": "(1 1 0)", "note": "r²SCAN gave the host's atoms at the faces moments of up to 2.08 μB, though the crystal isn't a magnet. It tends to overstate metals' magnetism.", "r2SCAN": 4.11, "PBEsol": 4.37, "RPBE": 3.6, "r2SCAN+rVV10": 4.5}, {"member": "(1 0 0)", "note": "No wider cell was searched. From either of two starts, a single point for PBEsol's value kept under half the moments of the state that it repeats, so it may be another magnetic state's. From either of two starts, a single point for RPBE's value kept under half the moments of the state that it repeats, so it may be another magnetic state's. r²SCAN gave the host's atoms at the faces moments of up to 1.7 μB, though the crystal isn't a magnet. It tends to overstate metals' magnetism.", "r2SCAN": 4.12, "PBEsol": 4.32, "RPBE": 3.62, "r2SCAN+rVV10": 4.48}], "agreement": {"margin": 0.03, "all methods": {"on_each_member's_sign": {"agree": 4, "disagree": 0}, "on_each_pair's_order": {"agree": 5, "disagree": 0, "too_close_to_tell": 1}}, "PBEsol against r2SCAN": {"on_each_member's_sign": {"agree": 4, "disagree": 0}, "on_each_pair's_order": {"agree": 5, "disagree": 0, "too_close_to_tell": 1}, "mean_difference": 0.222, "mean_absolute_difference_as_percent_of_the_mean_size": 5.3, "mean_absolute_difference_in_changes_between_members_as_percent_of_their_mean_size": 27.9}, "RPBE against r2SCAN": {"on_each_member's_sign": {"agree": 4, "disagree": 0}, "on_each_pair's_order": {"agree": 5, "disagree": 0, "too_close_to_tell": 1}, "mean_difference": -0.518, "mean_absolute_difference_as_percent_of_the_mean_size": 12.2, "mean_absolute_difference_in_changes_between_members_as_percent_of_their_mean_size": 18.3}, "r2SCAN+rVV10 against r2SCAN": {"on_each_member's_sign": {"agree": 4, "disagree": 0}, "on_each_pair's_order": {"agree": 5, "disagree": 0, "too_close_to_tell": 1}, "mean_difference": 0.37, "mean_absolute_difference_as_percent_of_the_mean_size": 8.7, "mean_absolute_difference_in_changes_between_members_as_percent_of_their_mean_size": 9.6}}}, {"quantity": "the peak of the rigid traction, in GPa", "methods_and_checks": ["The work of separation is the energy to part the crystal at a cut, per unit area, and so is the sum of the two new faces' energies. The rigid one moves the two sides apart with no atom relaxed, and the traction is its slope with the opening. r²SCAN relaxed a member in VASP 6.6.1 (a patched build), and any other functional is a single point on its structures, strained to its own lattice but for HSE06 and r²SCAN+rVV10. The main method missed its check against published measurements, most of them taken from abstracts or at second hand: Griffith's toughness was off by 64% (1.3 MPa√m) at the median of 12 measured planes of metallic crystals, and too low in 9, as plastic flow adds to the real one, and the order was right in 60% of the pairs whose measurements differ by over 30%. The plane of lowest toughness was one that is seen to cleave most readily in 36 of 47 crystals."], "members": [{"member": "(0 0 1)", "note": "From either of two starts, a single point for PBEsol's value kept under half the moments of the state that it repeats, so it may be another magnetic state's. From either of two starts, a single point for RPBE's value kept under half the moments of the state that it repeats, so it may be another magnetic state's. r²SCAN gave the host's atoms at the faces moments of up to 1.36 μB, though the crystal isn't a magnet. It tends to overstate metals' magnetism.", "r2SCAN": 28.6, "PBEsol": 28.5, "RPBE": 25.3, "r2SCAN+rVV10": 29.3}, {"member": "(1 0 1)", "note": "From either of two starts, a single point for PBEsol's value kept under half the moments of the state that it repeats, so it may be another magnetic state's. From either of two starts, a single point for RPBE's value kept under half the moments of the state that it repeats, so it may be another magnetic state's. r²SCAN gave the host's atoms at the faces moments of up to 1.89 μB, though the crystal isn't a magnet. It tends to overstate metals' magnetism.", "r2SCAN": 27.5, "PBEsol": 25.6, "RPBE": 23.3, "r2SCAN+rVV10": 28.0}, {"member": "(1 1 0)", "note": "r²SCAN gave the host's atoms at the faces moments of up to 2.08 μB, though the crystal isn't a magnet. It tends to overstate metals' magnetism.", "r2SCAN": 30.0, "PBEsol": 28.3, "RPBE": 25.4, "r2SCAN+rVV10": 30.6}, {"member": "(1 0 0)", "note": "No wider cell was searched. From either of two starts, a single point for PBEsol's value kept under half the moments of the state that it repeats, so it may be another magnetic state's. From either of two starts, a single point for RPBE's value kept under half the moments of the state that it repeats, so it may be another magnetic state's. r²SCAN gave the host's atoms at the faces moments of up to 1.7 μB, though the crystal isn't a magnet. It tends to overstate metals' magnetism.", "r2SCAN": 29.0, "PBEsol": 27.7, "RPBE": 25.2, "r2SCAN+rVV10": 29.6}], "agreement": {"margin": 0.3, "all methods": {"on_each_member's_sign": {"agree": 4, "disagree": 0}, "on_each_pair's_order": {"agree": 3, "disagree": 1, "too_close_to_tell": 2}}, "PBEsol against r2SCAN": {"on_each_member's_sign": {"agree": 4, "disagree": 0}, "on_each_pair's_order": {"agree": 4, "disagree": 1, "too_close_to_tell": 1}, "mean_difference": -1.25, "mean_absolute_difference_as_percent_of_the_mean_size": 4.3, "mean_absolute_difference_in_changes_between_members_as_percent_of_their_mean_size": 73.4}, "RPBE against r2SCAN": {"on_each_member's_sign": {"agree": 4, "disagree": 0}, "on_each_pair's_order": {"agree": 3, "disagree": 0, "too_close_to_tell": 3}, "mean_difference": -3.98, "mean_absolute_difference_as_percent_of_the_mean_size": 13.8, "mean_absolute_difference_in_changes_between_members_as_percent_of_their_mean_size": 54.4}, "r2SCAN+rVV10 against r2SCAN": {"on_each_member's_sign": {"agree": 4, "disagree": 0}, "on_each_pair's_order": {"agree": 5, "disagree": 0, "too_close_to_tell": 1}, "mean_difference": 0.6, "mean_absolute_difference_as_percent_of_the_mean_size": 2.1, "mean_absolute_difference_in_changes_between_members_as_percent_of_their_mean_size": 7.6}}}, {"quantity": "Griffith's toughness at its least, in MPa√m", "methods_and_checks": ["The work of separation is the energy to part the crystal at a cut, per unit area, and so is the sum of the two new faces' energies. The rigid one moves the two sides apart with no atom relaxed, and the traction is its slope with the opening. r²SCAN relaxed a member in VASP 6.6.1 (a patched build), and any other functional is a single point on its structures, strained to its own lattice but for HSE06 and r²SCAN+rVV10. The main method missed its check against published measurements, most of them taken from abstracts or at second hand: Griffith's toughness was off by 64% (1.3 MPa√m) at the median of 12 measured planes of metallic crystals, and too low in 9, as plastic flow adds to the real one, and the order was right in 60% of the pairs whose measurements differ by over 30%. The plane of lowest toughness was one that is seen to cleave most readily in 36 of 47 crystals."], "members": [{"member": "(0 0 1)", "note": "From either of two starts, a single point for PBEsol's value kept under half the moments of the state that it repeats, so it may be another magnetic state's. From either of two starts, a single point for RPBE's value kept under half the moments of the state that it repeats, so it may be another magnetic state's. r²SCAN gave the host's atoms at the faces moments of up to 1.36 μB, though the crystal isn't a magnet. It tends to overstate metals' magnetism.", "r2SCAN": 1.09}, {"member": "(1 0 1)", "note": "From either of two starts, a single point for PBEsol's value kept under half the moments of the state that it repeats, so it may be another magnetic state's. From either of two starts, a single point for RPBE's value kept under half the moments of the state that it repeats, so it may be another magnetic state's. r²SCAN gave the host's atoms at the faces moments of up to 1.89 μB, though the crystal isn't a magnet. It tends to overstate metals' magnetism.", "r2SCAN": 0.98}, {"member": "(1 1 0)", "note": "r²SCAN gave the host's atoms at the faces moments of up to 2.08 μB, though the crystal isn't a magnet. It tends to overstate metals' magnetism.", "r2SCAN": 1.01}, {"member": "(1 0 0)", "note": "No wider cell was searched. From either of two starts, a single point for PBEsol's value kept under half the moments of the state that it repeats, so it may be another magnetic state's. From either of two starts, a single point for RPBE's value kept under half the moments of the state that it repeats, so it may be another magnetic state's. r²SCAN gave the host's atoms at the faces moments of up to 1.7 μB, though the crystal isn't a magnet. It tends to overstate metals' magnetism.", "r2SCAN": 1.01}]}]}